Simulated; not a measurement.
{"film": "amorphous In–Ga–Zn oxide (In:Ga:Zn = 2:1:1)", "defect": "an added H₂ molecule", "method": "Plane-wave PAW DFT in our DFT code, at the one k-point (¼, ¼, ¼) and at the film's own fixed lattice. r²SCAN found the structures, with the middle of a smooth cutoff at 330 eV in the searches and then at 540 eV. HSE06, DD-PBE0 and HISS are single points at those structures, at 510 eV. DD-PBE0 has 1/ε∞ = 0.267 of exact exchange, by the film's calculated ε∞, and HISS is a double range-separated hybrid. An even number of electrons was relaxed without spin, and then tested for a lower magnetic state in r²SCAN, but in the hybrids only at saddles with a narrow gap. \"HSE06, relaxed\" is no single point, but has each structure converged again in HSE06. At each charge DFT relaxed starting structures about the site, and for a full shell that stayed there a learned potential proposed more. The lowest form at the site was taken, which needn't be the lowest in the cell. Where hops were searched, it then settled, step by step, into any lower minimum that it reaches with its electrons kept, either over less than 0.2 eV or, if that minimum is no hop away, by a way no higher than its lowest hop. Values are for the settled form unless they say otherwise. Only intact H₂ was searched, and a split pair may lie lower. Its turning is treated as a harmonic vibration, which is crude in a wide void. A formation energy has the Fermi level at the conduction edge, counts O from ½O₂ and H from ½H₂ at rest, and has Kumagai and Oba's correction for a charge's images. A level (q/q′) is the Fermi level at which those charges tie. Levels are counted from the same method's conduction edge in the perfect cell, with its atoms at rest, so a negative one is in the gap and a positive one in the band. A hop moves an O or H by over 1.5 Å to another site, or changes what an H is bonded to. It keeps any trapped electrons at every minimum and saddle on its way, and in r²SCAN has a barrier back of at least 0.15 eV. Its barrier is r²SCAN's highest saddle over the start, with no zero-point energy or correction for images. Where it has several, those within 0.1 eV of that one were tested too, and some lower ones, as where its prefactor is large. Its rate adds the waiting time over any of them that lengthens the wait by a quarter or more in some method. An untested one may still be the slowest. A rate is along that one way, and counts no time in any minimum but the start. A hop's end may fall further. A single hop may be undone, so these aren't the activation energies of diffusion. Rates are from harmonic transition-state theory with quantum modes and no thermal expansion, times Skodje and Truhlar's tunnelling factor for a parabolic barrier. A prefactor is one saddle's rate divided by exp(−barrier/kT), so it includes the zero-point energy, which the barrier leaves out. Every method's rate has r²SCAN's prefactor, in which any other mode within 15 cm⁻¹ of zero counts as 15. A site that has no such form, as one that traps nothing, has no value. A hop is a site's lowest of its sort in r²SCAN, even where the defect would sooner ionise. A site has no value where none of that sort was converged, and may have none where its search suggests a lower one, so those that have one needn't be typical. Nor has it one in a method in which the hop is shallow, with a filled level at its start or a counted saddle over the conduction edge or within 0.3 eV of it. Two sites of a cell that give the same values, as where they lead to one form, count once. Each quantity is over the sites that have it in all the methods shown, and a method that lacks over a fifth of its sites isn't shown. Sites are grouped by the metals about the vacant site, the hydroxyl's O or the hydride, and for a level about the O that was taken out.", "film's_making": "The film is modelled by 8 cubic, periodic and stoichiometric cells of 171 atoms, with no surface and no hydrogen of their own. A learned potential cooled each from a melt, at 10 K/ps from 1,900 to 700 K, at no pressure. r²SCAN relaxed the cells to zero pressure, though a cube keeps a shear stress of about 1 GPa, and aged them: it put a vacancy (neutral, and +2) or a proton at each O, or a hydride beside each metal atom, relaxed, undid that and relaxed again, and kept any form that was over 0.04 eV lower with no O–O or metal–metal bond. A wider search can still find lower ones. A sputtered or ALD film isn't made so, and its structure may differ.", "known_errors": {"levels": "At 34 sites r²SCAN's search was repeated with twice the effort and another seed. Of their 60 forms, 49 kept their energy within 0.05 eV. Seven came out lower, by up to 0.4 eV (about 30% of r²SCAN's gap), and four higher, by up to 0.75. Forms in five compositions were relaxed again in cells eight times as large, in r²SCAN at the lower cutoff and with no new search. Some bare vacancies then gave their electrons to the band, and fell by 0.4 to 1.5 eV (30% of r²SCAN's gap or more), so the small cell can hold forms that a film wouldn't. They were all three neutral ones whose filled level lay within 0.3 eV of the conduction edge, three of 13 from there to 0.7, and seven of nine at +1 within 0.6, but none of 13 deeper forms. With electrons kept at the defect, 39 levels moved by 0.05 eV (root mean square; 4% of that gap), and 81 formation energies by 0.06, but 20 others, in which more than five atoms move over 0.5 Å, by 0.18 (15%). At the same structures, 16 r²SCAN levels differed in VASP by 0.04 eV, and 40 formation energies by 0.07 (root mean squares; 3 and 5% of the gap). From each method's conduction edge, 29 levels lay on average 0.57 eV higher in r²SCAN than in the RPA with G₀W₀'s edge, and 0.40 higher in HSE06 (19 and 14% of G₀W₀'s gap). DD-PBE0's and HISS's differed from the RPA's by 2 and 5% of it (root mean squares), though their gaps are 17% wider.", "hops": "At 34 sites r²SCAN's search was repeated with twice the effort and another seed. Of their 50 lowest barriers, 37 stayed within 0.05 eV. The rest moved by a median of 24%, and three several-fold, mostly as the defect began in another form. At the full cutoff and with opposite finite differences, 12 hops' r²SCAN prefactors moved by 0.08 of a decade (root mean square; 20%), but the harmonic approximation itself wasn't tested. Converged again in cells eight times as large, in r²SCAN at the lower cutoff, 61 barriers moved by 0.10 eV (root mean square; 12% of their mean), and most where the defect rearranges the film widely. Nine more had saddles whose filled level lay over r²SCAN's conduction edge or within 0.3 eV of it, and at least four of those ionised. Even with their electrons kept at the defect, the nine fell by 25% on average (17% in HSE06 at those structures), and two by over 75%. At the same structures, 31 r²SCAN barriers differed in VASP by 0.05 eV (root mean square; 6%). Against the RPA at the same structures, 36 barriers of defects with H were on average 12% lower in r²SCAN, and 7 to 8% in HSE06 and DD-PBE0, while HISS's scattered by 12%. For 24 of bare vacancies, the root mean square difference was 5% in HSE06 and DD-PBE0, 10% in r²SCAN and 14% in HISS."}, "lab_check": {"levels": "We found no measured energy of H₂ in such a film, so that is unchecked. In crystalline ZnO, r²SCAN's harmonic H–H stretch was 1.4% under the one that measured lines imply.", "hops": "We found no measured barrier or rate that is known to be this defect's, so these values are unchecked. Models of films' anneals and transistors' drift that were built on like calculations have missed their tests against measurements."}, "density_g/cm³": 6.1, "sites": "8 in 8 cells, each chosen beside its cell's widest void", "mean_gap_eV": {"r²SCAN": 1.25, "HSE06": 2.33, "DD-PBE0": 3.19, "HISS": 3.26, "HSE06, relaxed": 2.4}, "the formation energy at charge 0, where H₂ stays whole, in eV": {"sites": 7, "mean": {"r²SCAN": 0.15, "HSE06": 0.25, "DD-PBE0": 0.24, "HISS": 0.18, "HSE06, relaxed": 0.26}, "standard_deviation": {"r²SCAN": 0.17, "HSE06": 0.18, "DD-PBE0": 0.17, "HISS": 0.15, "HSE06, relaxed": 0.18}, "least": {"r²SCAN": -0.1, "HSE06": -0.02, "DD-PBE0": -0.02, "HISS": -0.04, "HSE06, relaxed": -0.02}, "most": {"r²SCAN": 0.35, "HSE06": 0.42, "DD-PBE0": 0.4, "HISS": 0.36, "HSE06, relaxed": 0.43}}, "the barrier of the lowest hop found at charge 0 (from H₂ to one H on metal and a hydroxyl), in eV": {"sites": 7, "mean": {"r²SCAN": 0.5, "HSE06": 0.53, "DD-PBE0": 0.55, "HISS": 0.66, "HSE06, relaxed": 0.53}, "standard_deviation": {"r²SCAN": 0.18, "HSE06": 0.18, "DD-PBE0": 0.18, "HISS": 0.19, "HSE06, relaxed": 0.18}, "least": {"r²SCAN": 0.27, "HSE06": 0.28, "DD-PBE0": 0.29, "HISS": 0.37, "HSE06, relaxed": 0.28}, "most": {"r²SCAN": 0.75, "HSE06": 0.76, "DD-PBE0": 0.78, "HISS": 0.93, "HSE06, relaxed": 0.77}}, "log10 of the rate per second of the lowest hop found at charge 0 (from H₂ to one H on metal and a hydroxyl), at 100 °C": {"sites": 7, "mean": {"r²SCAN": 6.3, "HSE06": 5.9, "DD-PBE0": 5.7, "HISS": 4.1, "HSE06, relaxed": 5.9}, "standard_deviation": {"r²SCAN": 2.8, "HSE06": 2.7, "DD-PBE0": 2.7, "HISS": 2.9, "HSE06, relaxed": 2.7}}, "log10 of the rate per second of the lowest hop found at charge 0 (from H₂ to one H on metal and a hydroxyl), at 250 °C": {"sites": 7, "mean": {"r²SCAN": 7.9, "HSE06": 7.6, "DD-PBE0": 7.5, "HISS": 6.4, "HSE06, relaxed": 7.6}, "standard_deviation": {"r²SCAN": 2.1, "HSE06": 2.0, "DD-PBE0": 2.0, "HISS": 2.2, "HSE06, relaxed": 2.0}}, "log10 of the rate per second of the lowest hop found at charge 0 (from H₂ to one H on metal and a hydroxyl), at 400 °C": {"sites": 7, "mean": {"r²SCAN": 8.8, "HSE06": 8.6, "DD-PBE0": 8.5, "HISS": 7.6, "HSE06, relaxed": 8.6}, "standard_deviation": {"r²SCAN": 1.7, "HSE06": 1.7, "DD-PBE0": 1.7, "HISS": 1.8, "HSE06, relaxed": 1.7}}, "the barrier of the lowest hop found at charge 0 (H₂ moves to another place), in eV": {"sites": 6, "mean": {"r²SCAN": 0.96, "HSE06": 0.97, "DD-PBE0": 0.97, "HISS": 1.01, "HSE06, relaxed": 0.97}, "standard_deviation": {"r²SCAN": 0.32, "HSE06": 0.32, "DD-PBE0": 0.32, "HISS": 0.35, "HSE06, relaxed": 0.32}, "least": {"r²SCAN": 0.54, "HSE06": 0.55, "DD-PBE0": 0.55, "HISS": 0.57, "HSE06, relaxed": 0.55}, "most": {"r²SCAN": 1.43, "HSE06": 1.45, "DD-PBE0": 1.46, "HISS": 1.58, "HSE06, relaxed": 1.44}}, "log10 of the rate per second of the lowest hop found at charge 0 (H₂ moves to another place), at 100 °C": {"sites": 6, "mean": {"r²SCAN": -0.5, "HSE06": -0.7, "DD-PBE0": -0.7, "HISS": -1.3, "HSE06, relaxed": -0.7}, "standard_deviation": {"r²SCAN": 4.3, "HSE06": 4.3, "DD-PBE0": 4.3, "HISS": 4.6, "HSE06, relaxed": 4.2}}, "log10 of the rate per second of the lowest hop found at charge 0 (H₂ moves to another place), at 250 °C": {"sites": 6, "mean": {"r²SCAN": 3.2, "HSE06": 3.1, "DD-PBE0": 3.1, "HISS": 2.7, "HSE06, relaxed": 3.2}, "standard_deviation": {"r²SCAN": 3.1, "HSE06": 3.1, "DD-PBE0": 3.1, "HISS": 3.3, "HSE06, relaxed": 3.0}}, "log10 of the rate per second of the lowest hop found at charge 0 (H₂ moves to another place), at 400 °C": {"sites": 6, "mean": {"r²SCAN": 5.3, "HSE06": 5.2, "DD-PBE0": 5.2, "HISS": 4.9, "HSE06, relaxed": 5.3}, "standard_deviation": {"r²SCAN": 2.4, "HSE06": 2.4, "DD-PBE0": 2.4, "HISS": 2.6, "HSE06, relaxed": 2.4}}}